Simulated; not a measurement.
{"formula": "CePdCl6", "space_group": "P-1", "property": "orbital make-up of the electronic states", "method": {"name": "r²SCAN+rVV10, with Löwdin's projections of the states", "program": "our DFT code", "known_error": "In our tests on 61 crystals, our DFT code and VASP agreed within 0.05 eV on a centre and 1 point on a share nine times in ten, but another choice of orbitals often changes a share by 10 to 60% of itself, and typically moves a centre by 0.1 eV, or by 0.3 for an early metal's d and 0.7 for a metal's p."}, "notes": ["Our DFT code projects the states on free atoms' orbitals, made orthogonal by Löwdin's method, and our own script averages over energy, so counts and shares are approximate.", "A shell's centre is the mean energy of the middle 80% of its filled states, over all its element's atoms, and its marks are the means around their 10% and 90% points. Its count includes its share of the bonds, so a formally empty shell has one too.", "Energies are from the valence-band top, and states are counted down to −12 eV, or −17 for Ce 5d and Cl 3p. A shell may have gaps between its marks, so its centre is a mean and needn't be a level. Weight in a distant band can pull a mark far out, and the centre too.", "The shares of the highest filled and the lowest empty state are means over any states that are degenerate with them. Those within 0.3 eV can differ, since a flatter band nearby can outweigh that state.", "The rest of the states lies in shells that aren't named, such as most elements' outer s, or in no orbital, as between the atoms. Most metals' empty p shells aren't projected on, so their neighbours' counts and shares take in part of that weight.", "The d shell of Ce is wide enough to take in part of the neighbours' states, so its weight in the filled states can be too high.", "These states are calculated without spin–orbit coupling, which would split Ce 4f."], "caution": "The crystal's structure or ground state is in some doubt; see the notes after the results.", "structure": {"cell": {"a": 6.029, "b": 6.719, "c": 6.957, "alpha": 55.95, "beta": 67.89, "gamma": 90}, "sites": [["Ce", "1a", 0, 0, 0], ["Pd", "1e", 0.5, 0.5, 0], ["Cl", "2i", -0.049, 0.7739, 0.4561], ["Cl", "2i", 0.2816, 0.4419, 0.8151], ["Cl", "2i", 0.4341, 0.8918, 0.8318]], "relaxed_in": "r²SCAN+rVV10", "starting_structure": "a calculated one from the Alexandria database"}, "values": {"filled_shells": {"Ce 5d": {"electrons_per_atom": 1.9, "centre_eV": null, "lower_mark_eV": null, "upper_mark_eV": -1.4}, "Ce 4f": {"electrons_per_atom": 1.0, "centre_eV": -1.41, "lower_mark_eV": -2.8, "upper_mark_eV": -0.2}, "Pd 4d": {"electrons_per_atom": 8.7, "centre_eV": -1.92, "lower_mark_eV": -4.7, "upper_mark_eV": -0.3}, "Cl 3p": {"electrons_per_atom": 5.3, "centre_eV": -2.47, "lower_mark_eV": -4.3, "upper_mark_eV": -1.0}}, "shares_within_0.3_eV_of_the_valence_band_top_percent": {"Pd 4d": 58, "Cl 3p": 29, "Ce 4f": 7, "Ce 5d": 2, "the rest": 5}, "shares_within_0.3_eV_of_the_conduction_band_bottom_percent": {"Ce 4f": 94, "Cl 3p": 4, "Pd 4d": 2, "the rest": 1}, "shares_of_the_highest_filled_state_percent": {"Pd 4d": 58, "Cl 3p": 35, "Ce 5d": 1, "the rest": 5}, "shares_of_the_lowest_empty_state_percent": {"Ce 4f": 82, "Pd 4d": 10, "Cl 3p": 6, "the rest": 2}}, "ground_state": {"method": "r²SCAN+rVV10", "program": "our DFT code", "energy_above_hull_meV_per_atom": 91, "magnetic_order": "none"}, "notes_on_the_results": {"notes": ["Part of Ce 5d lies far down, among the s bands, which pull its lower mark down to −14.8 eV, and can pull its centre too, which comes out at −4.63 eV, so neither is given as a value.", "The remaining notes are on the crystal's structure and ground state.", "The crystal's relaxation moved far from the starting structure.", "In our tests on compounds of Rh, Ir, Pd, Pt or Au with oxygen or a halogen, so narrow a gap in r²SCAN+rVV10 was typically 45 to 65% narrower than HSE06's, which may itself be too wide."]}, "run_times": {"this_property": ["Our DFT code, r²SCAN+rVV10 single point with density of states (8 atoms, 180 k-points, 1,210-point k-mesh for the density of states): 65 s on 16 vCPUs (Intel Xeon)."]}}